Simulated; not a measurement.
{"formula": "In3AlN4", "space_group": "Cm", "property": "point defect", "of": {"defect": "Al on In's site", "site": ["In", "2a", 0, 0, 0]}, "method": {"name": "HSE06 supercell at one k-point, with the atoms held where r²SCAN left them after a search in PBEsol, and corrected for its size", "program": "VASP 6.6.1, with our DFT code for the band gap and the permittivities, and pydefect 0.10.1 for the correction", "known_error": "This sort of defect wasn't checked systematically, but donors' levels deeper than 0.1 eV were 0.3 eV from measured ones on average, and anion vacancies' 0.5 eV."}, "notes": ["VASP then ran HSE06 on one of the defect's structures and on the perfect cell, with the atoms held. Those are the states that were stable in r²SCAN or might become so, and the hybrid hasn't tested any other charge. The valence-band top is the perfect cell's highest level, moved by r²SCAN's step from its k-point to the true top, and the gap of 1.4 eV is HSE06's by our DFT code.", "An electron that might trap itself beside it wasn't sought. Only the nearest neighbours are listed, so longer bonds may be left out."], "structure": {"cell": {"a": 12.596, "b": 3.421, "c": 5.952, "beta": 117.86}, "sites": [["In", "2a", 0, 0, 0], ["In", "2a", 0.2424, 0, 0.9055], ["In", "2a", 0.4867, 0, 0.4897], ["Al", "2a", 0.7442, 0, 0.4169], ["N", "2a", 0.1964, 0, 0.2227], ["N", "2a", 0.4326, 0, 0.0973], ["N", "2a", 0.6818, 0, 0.6555], ["N", "2a", 0.9157, 0, 0.5901]], "relaxed_in": "r²SCAN", "starting_structure": "an ordered model of a disordered alloy, made by putting other elements into a structure from the Materials Project or the Crystallography Open Database and relaxing it with the learned potential PET-OMat"}, "values": {"host_band_gap_eV": 1.41, "stable_charges": [0], "transition_levels": []}, "ground_state": {"method": "r²SCAN", "program": "our DFT code", "energy_above_hull_meV_per_atom": 69, "magnetic_order": "none"}, "notes_on_the_results": {"notes": ["Charges from +2 to −2 were calculated, in a supercell of 72 atoms whose images lie 10.3 Å apart. There, at one mean-value k-point, away from Γ, VASP relaxed 17 defect structures with PBEsol, and then, with r²SCAN, the best at each charge that the defect held. A relaxation stops, often at its first step in the second functional, once it is predicted to gain under 4 meV more in the first or 8 meV in the second, and that gain is counted. One that runs out of steps may have up to 50 meV left. The size correction (after Kumagai and Oba) uses a static permittivity of 11.2 to 12.2 by axis. Of three sites it is on the one that is lowest at a charge of 0, by 0.02 and 0.42 eV in PBEsol. Its other charges were started only there, and on another site its levels may differ.", "The defect is neutral at every Fermi level, with no level found in the gap. No positive state was found to be stable in the gap. No negative state was found to be stable in the gap.", "Counting from the valence-band top, the study from r²SCAN's energies, in the same gap, has no level in the gap.", "At a charge of 0, it has 4 N at 1.88 to 1.98 Å, where In had 4 N at 2.11 to 2.19 Å.", "The remaining notes are on the crystal's structure and ground state.", "At its size, the gap in r²SCAN is typically 20 to 40% too narrow, by our tests, and can be under half the real one."]}, "run_times": {"this_property": ["Our DFT code, r²SCAN single point (8 atoms, 80 k-points): 5 s on 4 vCPUs (AMD EPYC).", "Our DFT code, HSE06 single point (8 atoms, 135 k-points): 39 s on 16 vCPUs (AMD EPYC).", "Our DFT code, r²SCAN single point with band energies (8 atoms, 225 k-points, bands at 4 k-points): 9 s on 4 vCPUs (AMD EPYC).", "Our DFT code, r²SCAN DFPT Γ-point phonons, permittivity and Born charges with their ground state (8 atoms, 384 k-points, 384-point k-mesh for the density and further k-points of its own for the field's response): 61 s on 16 vCPUs (AMD EPYC).", "pydefect, finite-size charge corrections, 15 runs: 2 to 4 s each on 4 vCPUs (Intel Xeon), summing to 35 s.", "Its runs, timed or not, include those on the perfect crystal, and the semilocal search for the defect's structures."]}}